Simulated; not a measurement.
{"formula": "Y2InGe2", "space_group": "P4/mbm", "property": "optical response and colour of a metal", "method": {"name": "r²SCAN", "program": "dft", "known_error": "In our tests on 21 metals, its reflectance near 633 nm missed the measured one by 4 percentage points in the median, but by 19 to 28 in copper, TiN and AuAl₂, and in an earlier test by 38 in VN."}, "notes": ["The spectrum is that of independent particles, without local fields or spin–orbit coupling. The free electrons' damping isn't calculated, but taken as 0.1 eV. The transitions between bands are smeared by 0.1 eV, and their lifetimes, which would smooth peaks and dips, are left out.", "A reflectance is a flat surface's at normal incidence, and the colour is that of its mirror reflection in daylight. They and ε are means over polarisations. The film is free-standing and has that mean ε, and the sunlight is AM1.5G. The sphere is far smaller than the wavelength, and a value for a range is a mean over photon energy. The dip is the lowest clear local minimum from 390 to 750 nm, and its place is only rough.", "The lowest plasmon is taken as the first energy at which ε₁ rises through zero with an ε₂ under 2, or under 5 if that zero is sharp. The strongest peak of energy loss can lie far higher. Over 8 eV ε₁ often grazes zero, so the plasmon can be many eV wide, and another zero could have counted. Its energy hasn't been tested against measurement."], "values": {"unscreened_plasma_energy_of_free_electrons_eV": 3.63, "least_unscreened_plasma_energy_over_polarisations_eV": 3.44, "polarisation_of_plasmon_and_onset": "along c", "lowest_plasmon_eV": 14.53, "interband_onset_eV": null, "reflectance_percent": {"450 nm": 53, "550 nm": 49, "633 nm": 58, "650 nm": 59}, "permittivity_at_633_nm": {"ε1": -2.4, "ε2": 25}, "dip_in_reflectance": {"wavelength_nm": 540, "reflectance_percent": 49}, "interband_ε2": {"0.5 eV": 31, "0.75 eV": 26, "1 eV": 29, "1.25 eV": 31, "1.5 eV": 26, "2 eV": 22, "3 eV": 19, "5 eV": 7.9}, "plasmonic_quality_−ε1/ε2_at_633_nm": 0.1, "colour_CIELAB": {"L*": 77, "a*": 5, "b*": -2, "C*": 6}, "sunlight_absorbed_by_an_opaque_piece_percent": 44, "daylight_through_a_10_nm_film_percent": 23, "width_of_hyperbolic_range_eV": 0.0, "absorption_of_a_small_sphere_in_water_um2_per_um3": {"400 to 700 nm": 13, "700 to 1350 nm": 4.5}, "mean_interband_ε2_from_800_to_2500_nm": 28}, "structure": {"cell": {"a": 7.367, "c": 4.203}, "sites": [["Y", "4g", 0.1786, 0.6786, 0], ["In", "2b", 0, 0, 0.5], ["Ge", "4h", 0.3793, 0.8793, 0.5]], "relaxed_in": "r²SCAN", "starting_structure": "a calculated one from the Materials Project"}, "ground_state": {"method": "r²SCAN", "program": "dft", "energy_above_hull_meV_per_atom": 0, "magnetic_order": "none"}, "notes_on_the_results": {"notes": ["The free electrons' plasma energy is 3.63 eV (3.4 across c and 4.0 along c). The plasmon is given for light polarised along c, where the crystal conducts best. That polarisation's ε₁ first rises through zero at 0.98 eV, but with an ε₂ of 16 that is too damped to count as a plasmon. The lowest zero that is sharp, or has little loss, is the plasmon at 14.53 eV.", "Up to 8 eV, the mean ε₂ of the transitions between bands has local peaks of 31 at 1.2 eV and 21 at 2.7 eV. For light polarised along c, the ε₂ of the transitions between bands is already over 1 at 0.3 eV, the lowest energy that is looked at, so no onset is given. A clear window, in which it stays under 1 just above the plasmon, is looked for only where the plasmon lies under 5 eV.", "At 633 nm, depending on the polarisation, it reflects 60% across c and 55% along c, a contrast of 5 points.", "The absorption of a small sphere of it in water has no strong, clear peak between 0.5 and 5 eV, but rises to 68 μm² per μm³ by 5 eV. The sphere's plasmon needs ε₁ near −3.5 and a small ε₂.", "From 2.77 eV to 4.69 eV, ε₁ is negative for one polarisation and positive for another, and that is the widest of several such stretches. But to count as hyperbolic it has to be larger in size than ε₂ in both, and no such range is 0.05 eV wide. Within that stretch it comes nearest at 3.52 eV, where ε is −8.1 + 15i across c and 4.3 + 9.9i along c."]}, "run_times": {"this_property": ["r²SCAN single point with independent-particle optics (10 atoms, 250 k-points, 85 empty bands): 19 min on 4 vCPUs (AMD EPYC)."]}}